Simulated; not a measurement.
{"material": "amorphous Hf₀.₆Si₀.₄O₁.₂₂N₀.₅₂ on monolayer WSe₂", "family": "amorphous insulators on monolayer channels", "design": {"channel": "WSe2", "host": "Hf", "guest": "Si", "share": 0.4, "nitrogen": 0.3}, "what": "one cell of amorphous Hf₀.₆Si₀.₄O₁.₂₂N₀.₅₂", "formula": "Hf24N20O50Si16", "method": "Quenched from the melt with the learned potential PET-MAD, which also gave the vibrations, and relaxed with its cell in r²SCAN (our DFT code). The gap with vibrations is from one snapshot, so its difference from the gap at rest is noisy. A gap is at Γ. It passes over one filled level for every 20 anions, and up to as many empty ones that are spread over fewer than ten atoms. The optical permittivity is from r²SCAN in VASP.", "check_against_measurements": {"summary": "This method failed its check, against 20 barriers for holes by photoemission on MoS₂ and WS₂ of one or more layers. A change of insulator was 1.31 eV off (root mean square), where 0.5 was allowed and predicting no change gives 1.28. The values were 1.0 eV off, and the worst, one each of TiO₂ and ZnO, 2.5 eV. Three changes of channel on silica were 0.95 eV off, against 0.57. Six conduction edges by internal photoemission were from 0.4 eV too low to 1.4 eV too high. These figures are from before hydrogen was tethered to the anions in the melt. The channel's gap, which the barrier for electrons subtracts, is unchecked, as are the density, the permittivity and the bonds.", "properties": {}}, "caveats": ["By our own rule, a cell is partly crystallised if its cations' strongest Bragg peak is over half a perfect crystal's. Glassy ones have 0.15 to 0.4 of it, and some lie between.", "The hybrid's gaps of these glasses can miss those of real films by about 2 eV either way. Silica's is 9.9 eV against a measured 8.9 (Afanas'ev and Stesmans, 2000)."], "quench_ps": 14.4, "partly_crystallised": false, "density_g_cm3": 6.856, "optical_permittivity_zz": 4.02, "gap_ev": {"r2scan": 3.68, "hse06": 4.58, "dielectric_dependent_pbe0": 5.326, "dielectric_dependent_pbe0_with_vibrations": 5.13}, "cations": {"Hf": {"anions_around": 6.208, "median_bond_angstrom": 2.142}, "Si": {"anions_around": 4.0, "median_bond_angstrom": 1.666}}, "largest_force_left_ev_angstrom": 0.058, "structure_from_learned_potential": {"lattice_angstrom": [[11.211, 0.0, 0.0], [0.0, 11.211, 0.0], [0.0, 0.0, 11.211]], "sites_fractional": [["Hf", 0.7356, 0.0773, 0.3341], ["O", 0.7053, 0.4701, 0.1405], ["O", 0.8362, 0.5166, 0.9576], ["Hf", 0.6999, 0.7933, 0.4767], ["N", 0.1459, 0.1782, 0.4441], ["N", 0.3127, 0.0652, 0.6157], ["N", 0.5699, 0.9357, 0.0028], ["Si", 0.075, 0.459, 0.0391], ["O", 0.5163, 0.4903, 0.6444], ["O", 0.0212, 0.0287, 0.1414], ["O", 0.0821, 0.9068, 0.3758], ["O", 0.9479, 0.2512, 0.5758], ["O", 0.6629, 0.8928, 0.6402], ["N", 0.4415, 0.7748, 0.1832], ["Si", 0.8909, 0.9449, 0.8226], ["Hf", 0.9753, 0.1007, 0.5066], ["Si", 0.0928, 0.7046, 0.1653], ["O", 0.1733, 0.6576, 0.274], ["Hf", 0.4551, 0.7019, 0.3594], ["Hf", 0.4416, 0.0706, 0.9582], ["O", 0.9323, 0.0671, 0.7545], ["Hf", 0.5825, 0.8265, 0.8385], ["Hf", 0.9475, 0.2002, 0.1298], ["O", 0.6207, 0.4246, 0.8403], ["Si", 0.4299, 0.4169, 0.3161], ["O", 0.1998, 0.6797, 0.7523], ["O", 0.333, 0.4994, 0.8137], ["N", 0.7531, 0.9555, 0.1883], ["O", 0.7884, 0.0734, 0.5274], ["Si", 0.3231, 0.6477, 0.8199], ["Si", 0.477, 0.2955, 0.0688], ["O", 0.1488, 0.2384, 0.2057], ["N", 0.0932, 0.9717, 0.5914], ["O", 0.8607, 0.8676, 0.4155], ["Hf", 0.6549, 0.5341, 0.9711], ["Hf", 0.8706, 0.5804, 0.1415], ["N", 0.8864, 0.3592, 0.7671], ["Si", 0.1708, 0.2875, 0.3405], ["O", 0.1975, 0.9874, 0.8272], ["N", 0.4446, 0.7064, 0.7457], ["N", 0.8642, 0.1665, 0.976], ["Si", 0.8375, 0.7062, 0.7187], ["Hf", 0.7129, 0.07, 0.0319], ["N", 0.0485, 0.5994, 0.0721], ["N", 0.9373, 0.602, 0.7568], ["Hf", 0.2394, 0.9901, 0.4491], ["Hf", 0.4105, 0.6185, 0.0809], ["Si", 0.4439, 0.0895, 0.6973], ["Si", 0.917, 0.483, 0.8437], ["O", 0.9074, 0.8391, 0.7179], ["Hf", 0.2167, 0.5504, 0.4115], ["N", 0.5749, 0.19, 0.0202], ["O", 0.7575, 0.6991, 0.0862], ["Si", 0.1808, 0.0425, 0.6976], ["Hf", 0.0025, 0.8165, 0.5227], ["Hf", 0.9793, 0.215, 0.8445], ["O", 0.7594, 0.1962, 0.1883], ["Hf", 0.2377, 0.2701, 0.582], ["O", 0.7246, 0.3445, 0.5905], ["N", 0.3501, 0.2222, 0.0413], ["O", 0.9214, 0.4672, 0.5387], ["O", 0.8928, 0.5596, 0.3182], ["O", 0.3572, 0.6122, 0.5122], ["N", 0.0944, 0.6644, 0.5127], ["O", 0.9176, 0.0957, 0.3332], ["O", 0.4907, 0.3246, 0.2124], ["N", 0.2986, 0.3615, 0.3793], ["O", 0.7543, 0.9506, 0.8717], ["N", 0.5627, 0.1254, 0.6141], ["O", 0.6252, 0.961, 0.434], ["O", 0.3003, 0.6772, 0.9607], ["O", 0.406, 0.3068, 0.62], ["Si", 0.467, 0.6239, 0.6185], ["N", 0.3871, 0.5541, 0.2673], ["O", 0.3074, 0.9802, 0.0458], ["Si", 0.932, 0.4459, 0.3938], ["Si", 0.2107, 0.2572, 0.0672], ["O", 0.0754, 0.4093, 0.3618], ["O", 0.4717, 0.9764, 0.7905], ["O", 0.8429, 0.3411, 0.3535], ["O", 0.958, 0.7484, 0.2049], ["O", 0.9709, 0.3852, 0.114], ["O", 0.2987, 0.0421, 0.2931], ["O", 0.9821, 0.9104, 0.9279], ["O", 0.3339, 0.8368, 0.3925], ["O", 0.8261, 0.7039, 0.572], ["O", 0.4235, 0.1904, 0.8068], ["O", 0.1547, 0.8298, 0.1194], ["Hf", 0.9344, 0.9179, 0.2483], ["Hf", 0.5692, 0.309, 0.5308], ["O", 0.0488, 0.4348, 0.8961], ["N", 0.1054, 0.1831, 0.987], ["O", 0.1399, 0.1873, 0.7142], ["N", 0.5512, 0.6846, 0.9854], ["Hf", 0.4604, 0.3849, 0.787], ["O", 0.5562, 0.6952, 0.526], ["Hf", 0.6805, 0.3515, 0.2749], ["Hf", 0.0957, 0.5747, 0.6648], ["Si", 0.8624, 0.3576, 0.6204], ["Hf", 0.3058, 0.8917, 0.2041], ["N", 0.5588, 0.431, 0.3942], ["O", 0.6317, 0.7438, 0.3161], ["O", 0.6255, 0.2076, 0.384], ["O", 0.7174, 0.7043, 0.7977], ["Hf", 0.1273, 0.9871, 0.9931], ["O", 0.2062, 0.4055, 0.0626], ["O", 0.4817, 0.4395, 0.0196], ["Si", 0.6568, 0.0211, 0.5705], ["Hf", 0.6243, 0.8093, 0.1301], ["O", 0.1788, 0.4375, 0.5852]]}, "structure_after_r2scan": {"lattice_angstrom": [[11.337, -0.156, 0.081], [-0.156, 11.036, -0.02], [0.081, -0.02, 11.257]], "sites_fractional": [["Hf", 0.7381, 0.0816, 0.3361], ["O", 0.707, 0.4721, 0.1424], ["O", 0.8356, 0.5114, 0.9591], ["Hf", 0.7009, 0.7907, 0.4762], ["N", 0.1454, 0.1731, 0.4427], ["N", 0.3117, 0.0612, 0.6153], ["N", 0.5709, 0.9414, 0.0039], ["Si", 0.0743, 0.4617, 0.0361], ["O", 0.5169, 0.4915, 0.6442], ["O", 0.0219, 0.027, 0.141], ["O", 0.0798, 0.9048, 0.376], ["O", 0.9483, 0.2527, 0.5703], ["O", 0.6644, 0.8916, 0.6412], ["N", 0.4446, 0.7782, 0.1851], ["Si", 0.8887, 0.946, 0.8205], ["Hf", 0.9743, 0.0969, 0.5095], ["Si", 0.093, 0.7046, 0.1645], ["O", 0.171, 0.6524, 0.2695], ["Hf", 0.4562, 0.7047, 0.3601], ["Hf", 0.4432, 0.0736, 0.957], ["O", 0.9285, 0.0697, 0.749], ["Hf", 0.5844, 0.8287, 0.8406], ["Hf", 0.9508, 0.1992, 0.1293], ["O", 0.6173, 0.4268, 0.8427], ["Si", 0.4297, 0.4171, 0.3198], ["O", 0.199, 0.6619, 0.7563], ["O", 0.3382, 0.4915, 0.8238], ["N", 0.7551, 0.9574, 0.1898], ["O", 0.7863, 0.0783, 0.5273], ["Si", 0.3225, 0.6416, 0.8219], ["Si", 0.4774, 0.3009, 0.0728], ["O", 0.1529, 0.2412, 0.2035], ["N", 0.092, 0.9675, 0.5928], ["O", 0.8615, 0.8705, 0.4197], ["Hf", 0.6562, 0.539, 0.9721], ["Hf", 0.8703, 0.582, 0.139], ["N", 0.8865, 0.3555, 0.7645], ["Si", 0.1705, 0.2847, 0.3404], ["O", 0.1971, 0.9884, 0.8275], ["N", 0.4416, 0.7049, 0.7463], ["N", 0.8679, 0.1664, 0.9763], ["Si", 0.833, 0.7022, 0.7189], ["Hf", 0.7118, 0.0776, 0.0345], ["N", 0.0466, 0.6043, 0.0648], ["N", 0.9335, 0.6017, 0.7567], ["Hf", 0.2369, 0.985, 0.4474], ["Hf", 0.4098, 0.62, 0.0813], ["Si", 0.4415, 0.085, 0.6959], ["Si", 0.9143, 0.4808, 0.8439], ["O", 0.9037, 0.8379, 0.7172], ["Hf", 0.2176, 0.5512, 0.4106], ["N", 0.5744, 0.1966, 0.0229], ["O", 0.7583, 0.6998, 0.0842], ["Si", 0.1801, 0.0398, 0.697], ["Hf", 0.0004, 0.8126, 0.5231], ["Hf", 0.9822, 0.216, 0.8433], ["O", 0.7597, 0.1987, 0.1872], ["Hf", 0.2413, 0.2695, 0.5774], ["O", 0.7256, 0.3478, 0.5897], ["N", 0.3509, 0.2312, 0.0359], ["O", 0.9246, 0.4688, 0.5372], ["O", 0.8985, 0.5579, 0.3151], ["O", 0.3572, 0.6103, 0.5137], ["N", 0.098, 0.6649, 0.5126], ["O", 0.9193, 0.0985, 0.3342], ["O", 0.4868, 0.3215, 0.2174], ["N", 0.297, 0.3603, 0.384], ["O", 0.7538, 0.9488, 0.8715], ["N", 0.5615, 0.1235, 0.6138], ["O", 0.6273, 0.9588, 0.4351], ["O", 0.3033, 0.6782, 0.9616], ["O", 0.4077, 0.3037, 0.6154], ["Si", 0.4645, 0.6245, 0.6185], ["N", 0.3865, 0.5546, 0.2704], ["O", 0.3077, 0.9858, 0.0456], ["Si", 0.9334, 0.4437, 0.3923], ["Si", 0.2124, 0.2628, 0.0637], ["O", 0.0748, 0.4053, 0.3621], ["O", 0.4707, 0.9738, 0.7913], ["O", 0.8381, 0.3397, 0.3558], ["O", 0.96, 0.749, 0.2044], ["O", 0.9736, 0.3854, 0.1155], ["O", 0.3036, 0.0439, 0.2951], ["O", 0.981, 0.9173, 0.9238], ["O", 0.3293, 0.8337, 0.3901], ["O", 0.8211, 0.6988, 0.5727], ["O", 0.4232, 0.1886, 0.804], ["O", 0.1585, 0.8313, 0.1206], ["Hf", 0.9324, 0.9185, 0.2508], ["Hf", 0.5711, 0.3099, 0.5302], ["O", 0.0441, 0.4313, 0.8952], ["N", 0.106, 0.1854, 0.9864], ["O", 0.1395, 0.1862, 0.711], ["N", 0.5526, 0.6893, 0.9874], ["Hf", 0.4622, 0.3818, 0.7841], ["O", 0.5534, 0.6983, 0.5259], ["Hf", 0.6799, 0.3543, 0.2749], ["Hf", 0.0893, 0.5688, 0.6612], ["Si", 0.8623, 0.3563, 0.6186], ["Hf", 0.3103, 0.8944, 0.2017], ["N", 0.5584, 0.433, 0.3948], ["O", 0.6335, 0.7429, 0.3152], ["O", 0.6237, 0.2068, 0.3839], ["O", 0.7144, 0.6988, 0.8004], ["Hf", 0.1279, 0.986, 0.9934], ["O", 0.2049, 0.4131, 0.0587], ["O", 0.4878, 0.4484, 0.0328], ["Si", 0.6565, 0.0206, 0.5711], ["Hf", 0.6262, 0.8112, 0.1307], ["O", 0.1768, 0.4343, 0.5867]]}, "run_times": ["r²SCAN and HSE06 on the channel in our DFT code, 2 runs (3 to 12 atoms): 24 to 45 s each on 16 vCPUs (AMD EPYC, Intel Xeon).", "melt, quench and vibrations of the glass with PET-MAD, 6 runs (110 atoms): 1,594 to 2,235 s each on 4 vCPUs (AMD EPYC).", "r²SCAN relaxation of the glass in our DFT code, 6 runs (110 atoms): 132 to 493 s each on 16 vCPUs (AMD EPYC, Intel Xeon).", "levels of the glass in our DFT code, once with HSE06 and twice with dielectric-dependent PBE0, 6 runs (110 atoms): 408 to 631 s each on 16 vCPUs (AMD EPYC, Intel Xeon).", "melt and quench of the film with PET-MAD, 16 runs (143 atoms): 850 to 3,036 s each on 4 vCPUs (AMD EPYC, Intel Xeon).", "relaxation of the sheet on the film with PET-MAD and D3, 16 runs (179 atoms): 401 to 699 s each on 4 vCPUs (AMD EPYC).", "r²SCAN+rVV10 relaxation of the stack in our DFT code, 16 runs (179 atoms): 106 to 358 s each on 16 vCPUs (AMD EPYC, Intel Xeon)."]}